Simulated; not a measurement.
{"series": "The ions of MCl4Br, in the gas", "what_changes": "the central atom, M", "about": "These values are gathered from the members' own records, and the series may have further members that aren't given here. A pair of members is compared in the methods that have both. The methods disagree on it if two put it in opposite orders, each by more than any stated margin, and it's otherwise too close to tell if one is within that margin. Signs are counted likewise. A percentage is null where the mean size is within the margin. Agreement between methods doesn't show that they're right.", "quantities": [{"quantity": "the vertical ionisation energy, in eV", "methods_and_checks": ["Single points in PySCF, in a triple-zeta basis with diffuse functions (quadruple zeta for CCSD(T)), on ωB97X-D3(BJ) structures, with a shared spin–orbit shift and, unless the value is vertical, zero-point energy. A member may never have been made. The check that follows covers only the members that are marked as within it. On 24 measured vertical ionisation energies of transition metals' compounds (d⁰ and d¹⁰ halides and oxides, metallocenes and two carbonyls), ωB97M-V is off by a mean of 0.22 eV (2.3%), which passes the limit of 5% that was set beforehand, as do its trends."], "members": [{"member": "TaCl4Br", "ωB97M-V": 10.79, "PBE0-D3(BJ)": 10.53, "r²SCAN-D4": 10.3, "B2GP-PLYP-D3(BJ)": 10.72, "CCSD(T)": 10.8}, {"member": "MoCl4Br", "note": "ωB97M-V is 0.41 eV from CCSD(T) for this value, so the main value is unsure. CCSD(T) is unsure, since its triples move it by 0.65 eV for this value.", "ωB97M-V": 9.46, "PBE0-D3(BJ)": 9.14, "r²SCAN-D4": 8.77, "B2GP-PLYP-D3(BJ)": 8.73, "CCSD(T)": 9.06}, {"member": "WCl4Br", "ωB97M-V": 8.89, "PBE0-D3(BJ)": 8.58, "r²SCAN-D4": 8.31, "B2GP-PLYP-D3(BJ)": 8.35, "CCSD(T)": 8.58}], "agreement": {"margin": 0.05, "all methods": {"on_each_member's_sign": {"agree": 3, "disagree": 0}, "on_each_pair's_order": {"agree": 3, "disagree": 0}}, "PBE0-D3(BJ) against ωB97M-V": {"on_each_member's_sign": {"agree": 3, "disagree": 0}, "on_each_pair's_order": {"agree": 3, "disagree": 0}, "mean_difference": -0.297, "mean_absolute_difference_as_percent_of_the_mean_size": 3.1, "mean_absolute_difference_in_changes_between_members_as_percent_of_their_mean_size": 3.2}, "r²SCAN-D4 against ωB97M-V": {"on_each_member's_sign": {"agree": 3, "disagree": 0}, "on_each_pair's_order": {"agree": 3, "disagree": 0}, "mean_difference": -0.587, "mean_absolute_difference_as_percent_of_the_mean_size": 6.0, "mean_absolute_difference_in_changes_between_members_as_percent_of_their_mean_size": 10.5}, "B2GP-PLYP-D3(BJ) against ωB97M-V": {"on_each_member's_sign": {"agree": 3, "disagree": 0}, "on_each_pair's_order": {"agree": 3, "disagree": 0}, "mean_difference": -0.447, "mean_absolute_difference_as_percent_of_the_mean_size": 4.6, "mean_absolute_difference_in_changes_between_members_as_percent_of_their_mean_size": 34.7}, "CCSD(T) against ωB97M-V": {"on_each_member's_sign": {"agree": 3, "disagree": 0}, "on_each_pair's_order": {"agree": 3, "disagree": 0}, "mean_difference": -0.233, "mean_absolute_difference_as_percent_of_the_mean_size": 2.5, "mean_absolute_difference_in_changes_between_members_as_percent_of_their_mean_size": 21.6}}}, {"quantity": "the adiabatic ionisation energy, in eV", "methods_and_checks": ["Single points in PySCF, in a triple-zeta basis with diffuse functions (quadruple zeta for CCSD(T)), on ωB97X-D3(BJ) structures, with a shared spin–orbit shift and, unless the value is vertical, zero-point energy. A member may never have been made. Each ion has the lowest form that any start reached. Other isomers weren't searched for, and may lie lower. The check that follows covers only the members that are marked as within it. On 23 measured adiabatic ionisation energies of transition metals' compounds (small oxides, carbonyls, Cp compounds and three monofluorides), ωB97M-V is off by a mean of 0.22 eV (2.9%), which passes the limit of 5% that was set beforehand, as do its trends."], "members": [{"member": "TaCl4Br", "ωB97M-V": 9.78, "PBE0-D3(BJ)": 9.68, "r²SCAN-D4": 9.66, "B2GP-PLYP-D3(BJ)": 9.79, "CCSD(T)": 9.85}, {"member": "MoCl4Br", "ωB97M-V": 9.37, "PBE0-D3(BJ)": 9.08, "r²SCAN-D4": 8.81, "B2GP-PLYP-D3(BJ)": 8.76, "CCSD(T)": 9.06}, {"member": "WCl4Br", "ωB97M-V": 8.75, "PBE0-D3(BJ)": 8.46, "r²SCAN-D4": 8.25, "B2GP-PLYP-D3(BJ)": 8.3, "CCSD(T)": 8.53}], "agreement": {"margin": 0.05, "all methods": {"on_each_member's_sign": {"agree": 3, "disagree": 0}, "on_each_pair's_order": {"agree": 3, "disagree": 0}}, "PBE0-D3(BJ) against ωB97M-V": {"on_each_member's_sign": {"agree": 3, "disagree": 0}, "on_each_pair's_order": {"agree": 3, "disagree": 0}, "mean_difference": -0.227, "mean_absolute_difference_as_percent_of_the_mean_size": 2.4, "mean_absolute_difference_in_changes_between_members_as_percent_of_their_mean_size": 18.4}, "r²SCAN-D4 against ωB97M-V": {"on_each_member's_sign": {"agree": 3, "disagree": 0}, "on_each_pair's_order": {"agree": 3, "disagree": 0}, "mean_difference": -0.393, "mean_absolute_difference_as_percent_of_the_mean_size": 4.2, "mean_absolute_difference_in_changes_between_members_as_percent_of_their_mean_size": 42.7}, "B2GP-PLYP-D3(BJ) against ωB97M-V": {"on_each_member's_sign": {"agree": 3, "disagree": 0}, "on_each_pair's_order": {"agree": 3, "disagree": 0}, "mean_difference": -0.35, "mean_absolute_difference_as_percent_of_the_mean_size": 3.8, "mean_absolute_difference_in_changes_between_members_as_percent_of_their_mean_size": 60.2}, "CCSD(T) against ωB97M-V": {"on_each_member's_sign": {"agree": 3, "disagree": 0}, "on_each_pair's_order": {"agree": 3, "disagree": 0}, "mean_difference": -0.153, "mean_absolute_difference_as_percent_of_the_mean_size": 2.2, "mean_absolute_difference_in_changes_between_members_as_percent_of_their_mean_size": 36.9}}}, {"quantity": "the adiabatic electron affinity, in eV", "methods_and_checks": ["Single points in PySCF, in a triple-zeta basis with diffuse functions (quadruple zeta for CCSD(T)), on ωB97X-D3(BJ) structures, with a shared spin–orbit shift and, unless the value is vertical, zero-point energy. A member may never have been made. Each ion has the lowest form that any start reached. Other isomers weren't searched for, and may lie lower. The check that follows covers only the members that are marked as within it. On 36 measured adiabatic electron affinities of transition metals' compounds (mostly oxides and carbonyls, with only two halides), ωB97M-V is off by a mean of 0.20 eV (9.8%), which passes the limit of 12% that was set beforehand, as do its trends."], "members": [{"member": "TaCl4Br", "ωB97M-V": 2.78, "PBE0-D3(BJ)": 2.53, "r²SCAN-D4": 2.38, "B2GP-PLYP-D3(BJ)": 2.48, "CCSD(T)": 2.63}, {"member": "MoCl4Br", "ωB97M-V": 4.42, "PBE0-D3(BJ)": 4.12, "r²SCAN-D4": 3.91, "B2GP-PLYP-D3(BJ)": 3.97, "CCSD(T)": 4.21}, {"member": "WCl4Br", "ωB97M-V": 3.63, "PBE0-D3(BJ)": 3.35, "r²SCAN-D4": 3.17, "B2GP-PLYP-D3(BJ)": 3.29, "CCSD(T)": 3.5}], "agreement": {"margin": 0.05, "all methods": {"on_each_member's_sign": {"agree": 3, "disagree": 0}, "on_each_pair's_order": {"agree": 3, "disagree": 0}}, "PBE0-D3(BJ) against ωB97M-V": {"on_each_member's_sign": {"agree": 3, "disagree": 0}, "on_each_pair's_order": {"agree": 3, "disagree": 0}, "mean_difference": -0.277, "mean_absolute_difference_as_percent_of_the_mean_size": 7.7, "mean_absolute_difference_in_changes_between_members_as_percent_of_their_mean_size": 3.0}, "r²SCAN-D4 against ωB97M-V": {"on_each_member's_sign": {"agree": 3, "disagree": 0}, "on_each_pair's_order": {"agree": 3, "disagree": 0}, "mean_difference": -0.457, "mean_absolute_difference_as_percent_of_the_mean_size": 12.7, "mean_absolute_difference_in_changes_between_members_as_percent_of_their_mean_size": 6.7}, "B2GP-PLYP-D3(BJ) against ωB97M-V": {"on_each_member's_sign": {"agree": 3, "disagree": 0}, "on_each_pair's_order": {"agree": 3, "disagree": 0}, "mean_difference": -0.363, "mean_absolute_difference_as_percent_of_the_mean_size": 10.1, "mean_absolute_difference_in_changes_between_members_as_percent_of_their_mean_size": 9.1}, "CCSD(T) against ωB97M-V": {"on_each_member's_sign": {"agree": 3, "disagree": 0}, "on_each_pair's_order": {"agree": 3, "disagree": 0}, "mean_difference": -0.163, "mean_absolute_difference_as_percent_of_the_mean_size": 4.5, "mean_absolute_difference_in_changes_between_members_as_percent_of_their_mean_size": 4.9}}}, {"quantity": "the peak of the total cross section for ionisation by electrons, in Å²", "methods_and_checks": ["The binary-encounter-Bethe (BEB) model, on PySCF's Hartree–Fock orbitals with its threshold moved to DFT's ionisation energy, or on G₀W₀'s levels from ωB97X-D3(BJ). Both have core potentials beyond Ne. On 1 measured peak cross section of a transition metal's compound, BEB on Hartree–Fock's levels is off by 0.30 Å² (2.0%), but that is too few to judge."], "members": [{"member": "TaCl4Br", "BEB on Hartree–Fock's levels": 18.9, "BEB on G₀W₀'s levels": 21.9}, {"member": "MoCl4Br", "BEB on Hartree–Fock's levels": 19.2, "BEB on G₀W₀'s levels": 22.8}, {"member": "WCl4Br", "BEB on Hartree–Fock's levels": 19.3, "BEB on G₀W₀'s levels": 22.8}], "agreement": {"BEB on G₀W₀'s levels against BEB on Hartree–Fock's levels": {"on_each_member's_sign": {"agree": 3, "disagree": 0}, "on_each_pair's_order": {"agree": 2, "disagree": 0, "too_close_to_tell": 1}, "mean_difference": 3.37, "mean_absolute_difference_as_percent_of_the_mean_size": 17.6, "mean_absolute_difference_in_changes_between_members_as_percent_of_their_mean_size": 150.0}}}, {"quantity": "the mean static electronic polarisability, in Å³", "methods_and_checks": ["ωB97M-V without its VV10 term, in PySCF, with all electrons in x2c-TZVPPall and diffuse functions. The polarisability is the electronic part alone, from the dipole in small static fields. The check that follows covers only the members that are marked as within it. On 16 measured polarisabilities (of hydrides, halides, three metallocenes and OsO4), ωB97M-V is off by a mean of 0.31 Å³ (3.6%), which passes the limit of 6% that was set beforehand, as do its trends."], "members": [{"member": "TaCl4Br", "ωB97M-V": 18.3}, {"member": "MoCl4Br", "ωB97M-V": 19.5}, {"member": "WCl4Br", "ωB97M-V": 19.6}]}]}